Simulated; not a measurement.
{"formula": "PdZrF6", "space_group": "R-3", "property": "surface energy and band edges", "of": {"face": "(0 1 -1 2)", "termination": "F, with 2 F at 1.40 Å beneath it as cut"}, "method": {"name": "r²SCAN on a slab, with HSE06 for the band edges that are marked so", "program": "dft", "known_error": "Magnets with a gap are untested, and on ten faces of other crystals ionisation energies were on average 0.8 eV too low in r²SCAN and 0.4 eV off in HSE06, and up to 1.7 and 1.1 too low."}, "notes": ["The slab was started in the crystal's magnetic order, and no other was tried at the face.", "The band edges are the crystal's own, and leave out the face's states in the gap.", "The moments are sizes, for each element's outermost atoms, however deep those lie. Each is within a sphere whose radius is about 0.4 of its atom's shortest bond, so a change in that bond at the face changes the value by that alone.", "The cut parts a slightly buckled plane of atoms, and a face that ends in the whole plane can have very different values.", "The cut breaks 6.4 Pd–F (2.17 Å) bonds per nm², for the two new faces together.", "The slab's atoms weren't shaken in DFT, so any distortion that orders the orbitals at the face may have been missed. In our tests with a U on six faces whose ions have a choice of orbitals, shaking lowered two surface energies, by 12 and 23%.", "The slab is bare and stoichiometric. A learned potential (PET-OMat) chose its cut and starting positions, from which r²SCAN relaxed it, with its middle held. A reconstruction may have been missed.", "The remaining notes are on the crystal's structure and ground state.", "r²SCAN can choose the wrong magnetic order, or give one to a crystal that really has none."], "caution": "The crystal's structure or ground state is in some doubt; see the notes after the results.", "structure": {"cell": {"a": 5.379, "c": 14.744}, "sites": [["Pd", "3a", 0, 0, 0], ["Zr", "3b", 0, 0, 0.5], ["F", "18f", 0.0121, 0.3808, 0.2461]], "relaxed_in": "r²SCAN", "starting_structure": "a calculated one from the Materials Project", "slab": {"atoms": 80, "thickness_A": 19.7, "surface_cell": {"a": 5.81, "b": 10.76, "gamma": 90.0}}}, "values": {"surface_energy_J_per_m2": 0.39, "ionisation_energy_eV": 8.4, "electron_affinity_eV": 5.85, "ionisation_energy_hse06_eV": 9.52, "electron_affinity_hse06_eV": 5.16, "gap_at_face_eV": 1.69, "empty_surface_states_below_conduction_bottom_eV": 0.85, "tensile_surface_stress_averaged_over_directions_N_per_m": 0.1, "outer_atoms_move_out_from_slab_middle_A": {"F": -0.08}, "moment_within_spheres_of_topmost_atoms_μB": {"Pd": 1.41}, "their_moment_within_spheres_in_the_crystal_μB": {"Pd": 1.47}}, "ground_state": {"method": "r²SCAN", "program": "dft", "energy_above_hull_meV_per_atom": 40, "magnetic_order": "antiferromagnetic"}, "notes_on_the_results": {"notes": ["The remaining notes are on the crystal's structure and ground state.", "Without a U, the gap in r²SCAN of a compound with moments on an open d shell can be several times too narrow."]}, "run_times": {"this_property": ["The learned potential PET-OMat, first guess at the structure, which DFT may not use (16 atoms): 13 s on 4 vCPUs (AMD EPYC).", "The learned potential PET-OMat, screening and relaxations of candidate slabs, 4 runs: from 77 s (at most 96 atoms, 1 face) to 11 min (at most 96 atoms, 13 faces) on 16 vCPUs, summing to 18 min.", "r²SCAN relaxation in a fixed cell, 6 runs (6 k-points, spin-polarised, cell with vacuum): from 45 s (48 atoms, 6 steps) to 1.9 min (96 atoms, 5 steps) on 16 vCPUs (AMD EPYC), summing to 8.2 min.", "r²SCAN single point, 12 runs (spin-polarised): from 9 s (16 atoms, 60 k-points) to 2.6 min (80 atoms, 12 k-points, cell with vacuum) on 16 vCPUs (AMD EPYC), summing to 11 min.", "r²SCAN single point with band energies, 3 runs (bands at 22 k-points, spin-polarised, cell with vacuum): from 2.9 min (80 atoms, 8 k-points) to 4.9 min (80 atoms, 12 k-points) on 16 vCPUs (AMD EPYC), summing to 12 min.", "r²SCAN single point with band energies (16 atoms, 32 k-points, bands at 1 k-point, spin-polarised): 16 s on 4 vCPUs (AMD EPYC).", "HSE06 single point with band energies (16 atoms, 32 k-points, bands at 3 k-points, spin-polarised): 48 s on 16 vCPUs (AMD EPYC).", "HSE06 single point, 2 runs (48 atoms, 6 k-points, spin-polarised, cell with vacuum): 42 to 50 min each on 16 vCPUs (AMD EPYC).", "HSE06 single point, unfinished (64 atoms, 6 k-points, spin-polarised, cell with vacuum): 5.0 h on 16 vCPUs (AMD EPYC).", "Together these used 118 vCPU-hours.", "These runs were for 3 cuts of its faces together."]}}